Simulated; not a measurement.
{"formula": "Mg8RuCu2", "space_group": "Immm", "property": "relaxed structure and formation energy", "method": {"name": "r²SCAN", "program": "dft", "known_error": "On alloys and other crystals with few anions or none in our tests, it missed measured formation enthalpies by 0.05 eV per atom and volumes by 1.5% on average. Its competing phases and elements may have used any of our builds. Put on one zero, their energies agreed within 0.13 meV per atom in nine of ten, but about one magnetic run in fifty ended in another state."}, "notes": ["A learned potential took the relaxation's first steps, and DFT finished it. No distortion of lower symmetry was looked for, except any that an order of spins or orbitals brings, so the crystal may be unstable against one.", "The hull is built from a list of measured and predicted phases of these elements, in the same method. Most of those were relaxed by a learned potential and then loosely by DFT, which in a few left the potential's cell as it was.", "In our tests the cohesive energies of 22 transition metals missed by 0.4 eV per atom on average, and a compound carries its elements' errors in proportion.", "The states at the Fermi level are averaged over about 0.1 eV.", "A label such as Mg1 counts that element's sites, in the structure's order.", "The formation energy is relative to hcp Mg, hcp Ru and fcc Cu.", "Our list of phases has no other structure of this formula, so none was compared."], "caution": "Some of these results are doubtful; see the notes after them.", "structure": {"cell": {"a": 4.408, "b": 7.427, "c": 12.12}, "sites": [["Mg", "4g", 0, 0.3065, 0], ["Mg", "4i", 0, 0, 0.1393], ["Mg", "8l", 0, 0.2196, 0.3463], ["Ru", "2b", 0, 0.5, 0.5], ["Cu", "4j", 0.5, 0, 0.2983]], "relaxed_in": "r²SCAN", "before_relaxation": {"source": "a calculated one from the Alexandria database", "space_group": "C2/m", "cell": {"a": 14.781, "b": 4.482, "c": 6.702, "beta": 113.47}, "sites": [["Mg", "4i", 0.1113, 0, 0.4402], ["Mg", "4i", 0.1663, 0, 0.922], ["Mg", "4i", 0.3308, 0, 0.7691], ["Mg", "4i", 0.4728, 0, 0.2306], ["Ru", "2a", 0, 0, 0], ["Cu", "4i", 0.3047, 0, 0.3292]]}}, "values": {"formation_energy_eV_per_atom": -0.012, "energy_above_hull_meV_per_atom": 71, "cohesive_energy_eV_per_atom": 2.54, "band_gap_eV": 0.0, "states_at_fermi_level_per_eV_per_atom": 0.35, "unenhanced_sommerfeld_coefficient_mJ_per_K2_per_mol_of_atoms": 0.83, "density_g_per_cm3": 3.54, "volume_Å3_per_atom": 18.04, "magnetic_order": "none", "dimensions_of_bonding": 3, "is_polar": false, "nearest_neighbours_Å": {"Mg–Cu": 2.72, "Mg–Ru": 2.78, "Mg–Mg": 2.83}, "neighbours": {"Mg1": "7 Mg (2 at 2.83, 1 at 2.87 and 4 at 2.89 Å), 2 Cu at 2.84 Å and 2 Ru at 3.17 Å", "Mg2": "2 Ru at 2.78 Å, 8 Mg (2 at 2.83, 2 at 2.99 and 4 at 3.04 Å) and 2 Cu at 2.93 Å", "Mg3": "3 Cu (1 at 2.72 and 2 at 2.80 Å), 1 Ru at 2.79 Å and 8 Mg at 2.89 to 3.26 Å", "Ru": "12 Mg (4 at 2.78, 4 at 2.79 and 4 at 3.17 Å)", "Cu": "10 Mg at 2.72 to 2.93 Å"}, "shortest_distances_of_other_pairs_Å": {"Ru–Cu": 3.62}, "lowest_mixture_of_other_formulas": [{"formula": "Mg2Cu", "space_group": "Fddd", "share_of_atoms": 0.545, "formation_energy_eV_per_atom": -0.095, "structure_is_from": "the Materials Project"}, {"formula": "Mg3Ru2", "space_group": "P4_132", "share_of_atoms": 0.227, "formation_energy_eV_per_atom": -0.138, "structure_is_from": "the Materials Project"}, {"formula": "Mg", "share_of_atoms": 0.227}], "energy_above_that_mixture_meV_per_atom": 71}, "notes_on_the_results": {"notes": ["The crystal's relaxation moved far from the starting structure.", "The crystal's relaxation began in space group C2/m with 11 atoms in the primitive cell, and ended within 0.03 Å of the higher symmetry of space group Immm.", "No lower state came from starting with parallel or opposed spins."]}, "run_times": {"relaxation_and_ground_state": ["The learned potential PET-MAD, first guess at the structure, which DFT may not use (11 atoms): 8 s on 4 vCPUs (AMD EPYC).", "r²SCAN single point, 5 runs (11 atoms): from 18 s (160 k-points, light settings) to 31 s (48 k-points, spin-polarised) on 4 vCPUs (Intel Xeon), summing to 1.8 min.", "r²SCAN single point, 7 runs: from 10 s (11 atoms, 160 k-points, spin-polarised, light settings) to 48 s (22 atoms, 120 k-points, spin-polarised, light settings) on 16 vCPUs (Intel Xeon), summing to 3.1 min.", "r²SCAN relaxation, 2 runs (11 atoms): 26 s (192 k-points, 5 steps) and 44 s (432 k-points, 10 steps) on 16 vCPUs (Intel Xeon).", "r²SCAN single point with band energies (11 atoms, 240 k-points, bands at 335 k-points): 13 s on 16 vCPUs (Intel Xeon).", "Together these used 79 vCPU-minutes."]}}